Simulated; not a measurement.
{"subject": "a clean grain boundary", "material": "Rh (fcc)", "boundary": "Σ73 (830)[001] symmetric tilt boundary", "method": "Plane-wave PAW DFT in our DFT code, at 0 K, without vibrations or spin–orbit coupling. The cell is a periodic bicrystal of 120 atoms, with two equivalent boundaries about 14 Å apart. r²SCAN relaxed its atoms (to 0.01 eV/Å, from a shaken start in place of the program's test for saddles) and its third vector, with the other two held at r²SCAN's bulk lattice. The boundary's energy is the bicrystal's excess over the perfect crystal, on the same k-points in the plane. The work of separation is the energy to part one boundary into two faces in the same repeat, so it has no plastic work and no larger reconstruction. The faces are as the cut leaves them, and may keep part of the boundary. r²SCAN relaxed the faces on a coarser mesh, and their energy is on the bicrystal's. The values in PBEsol and RPBE are single points on r²SCAN's structures, scaled evenly to each method's own bulk volume. The bicrystal's mesh has 64 k-points, a Gaussian smearing of 0.15 eV is extrapolated to none, and the smooth cutoff's middle is 450 eV in r²SCAN, 450 eV in PBEsol and 450 eV in RPBE. The search for lower electronic states was on for these energies.", "search": "Potentials only proposed the structures. 1,297 trials, many with annealing, varied the grains' slide and the boundary's number of atoms, in repeats of up to 2 coincidence cells. Most ran on the learned potential NEP89, and the learned potential PET-MAD ranked the best. The first two searches, which were independent, ended on the same energy. r²SCAN relaxed 6 candidates, and this is the lowest that ended soundly, or the simplest within 0.003 J/m² plus 0.7% of it. The cut is the weakest that the potential found among 97 flat and wavy ones, with the two weakest compared in r²SCAN.", "lab_check": "This sort missed its lab check, of clean boundaries in metals. The median of three of our higher-energy boundaries stood for a polycrystal. The energies were measured hot, and ours are at 0 K. Works of separation are unchecked.", "our_tests": "These are of samples from all our crystals. Of 62 boundaries searched again, about three times as long and from other seeds, 4 fell by 3 to 5% in energy and no other by over 1%. In 30, grains 1.7 times as thick changed the energy by 1.3% on average (at most 6.5%), and the excess volume by 0.03 Å (10% of its mean). Relaxing 13 again, with no symmetry and the program's own tolerances and test for saddles, left 12 within 0.5%, while one grain of the other transformed. On six, VASP's r²SCAN was within 3% of our DFT code's in the work of separation, and in the energy within 4%, or 0.003 J/m² for a twin of 0.02.", "geometry": {"relation": "The upper grain is the lower one turned by 180° about the boundary's normal.", "disorientation_deg": 41.1, "lower_grain's_directions": {"x": "[001]", "y": "[3-80]"}, "r²SCAN_lattice_constants_A": [3.801, 3.801, 3.801], "in_series": ["symmetric tilt about [001], at 41.1° (the tilt angle, which is 0° on (100))"]}, "boundary_energy_J_m2": {"r²SCAN": 1.603, "PBEsol": 1.784, "RPBE": 1.446}, "work_of_separation_J_m2": {"r²SCAN": 4.0, "PBEsol": 4.3, "RPBE": 3.12}, "agreement": "The methods agree on the sign of the boundary's energy, and span 21% of r²SCAN's value. The methods agree on the sign of the work of separation, and span 29% of r²SCAN's value.", "r²SCAN_plain_faces": {"about": "r²SCAN relaxed the perfect crystal's slab, 14 Å thick or more and in its smallest repeat, at the flat cut on this plane that the potential found weakest. Where the grains' planes differ, it's the mean of their two slabs. The work to those faces is the work of that cleaving less the boundary's energy.", "work_of_cleaving_the_perfect_crystal_J_m2": 5.6, "work_of_separation_to_those_faces_J_m2": 4.0}, "r²SCAN_form": {"about": "A bond joins atoms within 3.24 Å. An atom is disturbed if its nearest shells, of twelve or more atoms, lie, as a root mean square, over a tenth of the shortest bond from their places in either grain. A hole's radius is the distance from its middle to the nearest nucleus. Counts are for one boundary.", "excess_volume_A3_per_A2": 0.37, "repeat_in_coincidence_cells": 1, "repeat's_area_A2": 61.7, "the_boundary's_plane_is": "no mirror or glide plane", "disturbed_atoms_per_nm2": 34.0, "net_bonds_missing_per_nm2": 24.3, "bonds_cut_in_separation_per_nm2": 37.3, "shortest_distances_A": {"bicrystal": {"Rh–Rh": 2.33}, "bulk": {"Rh–Rh": 2.69}}, "roomiest_hole's_radius_A": {"bicrystal": 2.17, "bulk": 1.9}}, "r²SCAN_sites": {"about": "The 12 most disturbed of the boundary's unlike sites, and then the bulk's.", "columns": ["element", "height_over_the_boundary_A", "in_each_repeat", "bonds", "shortest_bond_A", "mean_bond_A", "voronoi_volume_A3", "bader_charge_e"], "rows": [["Rh", 0.41, 1, 12, 2.57, 2.82, 15.9, -0.02], ["Rh", 0.46, 1, 10, 2.47, 2.7, 14.7, -0.04], ["Rh", -0.72, 1, 11, 2.46, 2.73, 14.4, -0.04], ["Rh", -0.73, 1, 10, 2.54, 2.71, 15.2, -0.03], ["Rh", 0.45, 1, 11, 2.43, 2.71, 14.0, -0.04], ["Rh", -0.67, 1, 10, 2.33, 2.63, 13.5, -0.02], ["Rh", 0.91, 1, 10, 2.71, 2.74, 16.4, 0.01], ["Rh", 1.73, 1, 10, 2.54, 2.65, 14.6, 0.0], ["Rh", -1.14, 1, 10, 2.71, 2.73, 16.1, 0.01], ["Rh", 0.85, 1, 10, 2.69, 2.72, 15.8, 0.01], ["Rh", -1.06, 1, 11, 2.66, 2.76, 15.7, 0.0], ["Rh", 1.57, 1, 10, 2.33, 2.67, 14.4, 0.01], ["Rh", "bulk", null, 12, 2.69, 2.69, 13.7, 0.0]]}, "r²SCAN_other_forms": [{"repeat_in_coincidence_cells": 2, "boundary_energy_J_m2": 1.648, "excess_volume_A3_per_A2": 0.36}], "r²SCAN_structure": {"about": "The relaxed bicrystal, in Cartesian Å. One boundary lies at z = 13.71, and the other at about 0.", "cell": [[3.801, 0.0, 0.0], [-1.9, 16.236, 0.0], [0.0, 0.0, 27.422]], "atoms": ["Rh 0.00 1.55 0.41", "Rh 0.00 13.34 0.45", "Rh 0.00 7.42 0.46", "Rh 1.90 11.48 0.85", "Rh 1.90 5.51 0.91", "Rh 0.00 15.69 1.57", "Rh 0.00 9.74 1.65", "Rh 0.00 3.76 1.73", "Rh 1.90 13.94 2.09", "Rh 1.90 7.96 2.16", "Rh 1.90 1.97 2.33", "Rh 0.00 12.16 2.72", "Rh 0.00 6.19 2.78", "Rh 0.00 0.16 3.15", "Rh 1.90 10.37 3.37", "Rh 1.90 4.41 3.46", "Rh 0.00 14.58 3.90", "Rh 0.00 8.60 4.02", "Rh 0.00 2.61 4.15", "Rh 1.90 12.82 4.52", "Rh 1.90 6.84 4.61", "Rh 1.90 0.84 4.87", "Rh 0.00 11.03 5.15", "Rh 0.00 5.06 5.24", "Rh 1.90 15.28 5.61", "Rh 1.90 9.27 5.80", "Rh 1.90 3.30 5.92", "Rh 0.00 13.46 6.31", "Rh 0.00 7.49 6.44", "Rh 0.00 1.51 6.63", "Rh 1.90 11.71 6.94", "Rh 1.90 5.75 7.04", "Rh 0.00 15.96 7.34", "Rh 0.00 9.94 7.61", "Rh 0.00 3.96 7.70", "Rh 1.90 14.15 8.04", "Rh 1.90 8.17 8.25", "Rh 1.90 2.19 8.38", "Rh 0.00 12.37 8.75", "Rh 0.00 6.40 8.87", "Rh 0.00 0.38 9.07", "Rh 1.90 10.62 9.39", "Rh 1.90 4.65 9.46", "Rh 0.00 14.82 9.79", "Rh 0.00 8.84 10.05", "Rh 0.00 2.86 10.13", "Rh 1.90 13.04 10.54", "Rh 1.90 7.06 10.70", "Rh 1.90 1.09 10.80", "Rh 0.00 11.27 11.25", "Rh 0.00 5.29 11.31", "Rh 1.90 15.50 11.51", "Rh 1.90 9.49 11.79", "Rh 1.90 3.52 11.81", "Rh 0.00 13.68 12.35", "Rh 0.00 7.72 12.57", "Rh 0.00 1.81 12.65", "Rh 1.90 11.87 12.98", "Rh 1.90 5.83 12.99", "Rh 0.00 16.15 13.04", "Rh 1.90 14.68 14.12", "Rh 1.90 2.89 14.16", "Rh 1.90 8.82 14.17", "Rh 0.00 4.76 14.56", "Rh 0.00 10.72 14.62", "Rh 1.90 0.55 15.28", "Rh 1.90 6.49 15.36", "Rh 1.90 12.48 15.44", "Rh 0.00 2.29 15.80", "Rh 0.00 8.28 15.87", "Rh 0.00 14.27 16.04", "Rh 1.90 4.08 16.43", "Rh 1.90 10.05 16.49", "Rh 1.90 16.07 16.86", "Rh 0.00 5.87 17.08", "Rh 0.00 11.83 17.17", "Rh 1.90 1.65 17.62", "Rh 1.90 7.64 17.73", "Rh 1.90 13.63 17.86", "Rh 0.00 3.42 18.23", "Rh 0.00 9.39 18.32", "Rh 0.00 15.39 18.58", "Rh 1.90 5.20 18.86", "Rh 1.90 11.17 18.95", "Rh 0.00 0.96 19.32", "Rh 0.00 6.97 19.51", "Rh 0.00 12.94 19.63", "Rh 1.90 2.77 20.02", "Rh 1.90 8.74 20.16", "Rh 1.90 14.73 20.34", "Rh 0.00 4.53 20.65", "Rh 0.00 10.49 20.75", "Rh 1.90 0.28 21.05", "Rh 1.90 6.30 21.32", "Rh 1.90 12.27 21.41", "Rh 0.00 2.08 21.75", "Rh 0.00 8.06 21.97", "Rh 0.00 14.05 22.09", "Rh 1.90 3.86 22.46", "Rh 1.90 9.83 22.58", "Rh 1.90 15.85 22.78", "Rh 0.00 5.62 23.10", "Rh 0.00 11.59 23.17", "Rh 1.90 1.42 23.50", "Rh 1.90 7.40 23.76", "Rh 1.90 13.37 23.84", "Rh 0.00 3.19 24.25", "Rh 0.00 9.17 24.41", "Rh 0.00 15.15 24.51", "Rh 1.90 4.97 24.96", "Rh 1.90 10.95 25.02", "Rh 0.00 0.73 25.22", "Rh 0.00 6.74 25.50", "Rh 0.00 12.72 25.52", "Rh 1.90 2.56 26.06", "Rh 1.90 8.51 26.28", "Rh 1.90 14.43 26.36", "Rh 0.00 4.37 26.69", "Rh 0.00 10.41 26.70", "Rh 1.90 0.09 26.75"]}, "notes_on_the_results": {"doubts": ["In r²SCAN the cleaved cell is spin-polarised."]}, "run_times": ["search for the boundary's low forms, on the learned potential NEP89 (in LAMMPS) and the learned potential PET-MAD, 2 runs: 919 to 1,310 s each on 16 vCPUs (AMD EPYC).", "r²SCAN relaxation of the bulk, in our DFT code (1 atoms): 15 s on 16 vCPUs (AMD EPYC).", "r²SCAN relaxation of one form of the boundary, with single points of it and of the perfect crystal, in our DFT code (230 atoms): 892 s on 32 vCPUs (Intel Xeon).", "r²SCAN relaxation of one form of the boundary, with single points of it and of the perfect crystal, in our DFT code, 5 runs (114 to 120 atoms): 682 to 1,003 s each on 16 vCPUs (AMD EPYC).", "r²SCAN single points of the bicrystal and the perfect crystal, in our DFT code (120 atoms): 2,829 s on 32 vCPUs (AMD EPYC).", "search for the weakest cut, on the learned potential PET-MAD (120 atoms): 136 s on 16 vCPUs (Intel Xeon).", "r²SCAN relaxation and single point of the cleaved cell, in our DFT code (120 atoms): 10,992 s on 32 vCPUs (AMD EPYC).", "r²SCAN relaxation and single point of the cleaved cell, in our DFT code (120 atoms): 588 s on one H100.", "PBEsol relaxation of the bulk, in our DFT code (1 atoms): 12 s on 16 vCPUs (AMD EPYC).", "PBEsol single points of the bicrystal and the perfect crystal, in our DFT code (120 atoms): 1,415 s on 16 vCPUs (AMD EPYC).", "PBEsol single point of the cleaved cell, in our DFT code (120 atoms): 46 s on one H100.", "RPBE relaxation of the bulk, in our DFT code (1 atoms): 13 s on 16 vCPUs (AMD EPYC).", "RPBE single points of the bicrystal and the perfect crystal, in our DFT code (120 atoms): 4,848 s on 16 vCPUs (Intel Xeon Platinum 8259CL).", "RPBE single point of the cleaved cell, in our DFT code (120 atoms): 50 s on one H100.", "r²SCAN single points of the bicrystal and the perfect crystal, in our DFT code (230 atoms): 190 s on one H100.", "search for the perfect crystal's weakest flat cut, on the learned potential PET-MAD (63 atoms): 28 s on 8 vCPUs (AMD EPYC).", "r²SCAN relaxation and single point of the cleaved cell, in our DFT code (63 atoms): 5,218 s on 16 vCPUs (Intel Xeon 6975P-C)."]}